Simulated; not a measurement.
{"formula": "Ba2Pt6CuSi", "space_group": "R-3m", "property": "electric field gradients and quadrupole couplings", "method": {"name": "r²SCAN", "program": "dft", "known_error": "These runs use's own PAW data, which differ from the ground state's."}, "notes": ["The gradients are for atoms at rest. Vzz is the tensor's principal value of largest size. A coupling is the size of eQVzz/h, for the isotope's tabulated quadrupole moment Q (Stone, IAEA, INDC(NDS)-0833, 2021).", "Spin–orbit coupling is left out, which can move the gradients at and beside Pt. In our tests it moved some heavy elements' by next to nothing, and Bi's in Bi₂Se₃ by over half.", "We haven't compared a gradient at Pt with measurement, so the known error doesn't cover it."], "caution": "Some of these results are doubtful; see the notes after them.", "structure": {"cell": {"a": 6.834, "c": 15.419}, "sites": [["Ba", "6c", 0, 0, 0.1997], ["Pt", "18h", 0.1322, 0.8678, 0.621], ["Cu", "3a", 0, 0, 0], ["Si", "3b", 0, 0, 0.5]], "relaxed_in": "r²SCAN", "starting_structure": "a calculated one from the Alexandria database"}, "values": {"sites": {"Ba": {"Vzz_1e21_V_per_m2": -7.93, "asymmetry": 0.0, "isotope": "137Ba", "quadrupole_coupling_size_MHz": 45.3, "highest_NQR_line_MHz": 22.6}, "Pt": {"Vzz_1e21_V_per_m2": -26.5, "asymmetry": 0.96, "Vzz_axis": "towards a neighbouring Cu"}, "Cu": {"Vzz_1e21_V_per_m2": 7.22, "asymmetry": 0.0, "isotope": "63Cu", "quadrupole_coupling_size_MHz": 38.4, "highest_NQR_line_MHz": 19.2}, "Si": {"Vzz_1e21_V_per_m2": -4.91, "asymmetry": 0.0}}}, "ground_state": {"method": "r²SCAN", "program": "dft", "energy_above_hull_meV_per_atom": 81, "magnetic_order": "none"}, "notes_on_the_results": {"notes": ["By Löwdin's projections in the DFT code, Pt's d orbitals hold 9.08 electrons, and dxy + dx²−y² − (dxz + dyz)/2 − dz² is +0.19, with z along the axis of Vzz. These counts move charge from anions to cations, so they compare only between sites with like neighbours, and to about 0.03 electron. A positive imbalance makes Vzz more positive, but uneven p orbitals, which aren't counted, often outweigh it.", "The gradient at Pt is what is left of large parts that cancel.", "At Ba, Cu and Si, a coarser mesh of k-points may change the gradient by up to a quarter, or by 0.04 × 10²¹ V/m² where it is small.", "Where the asymmetry is near 1, Vzz's sign and axis say little."]}, "run_times": {"this_property": ["r²SCAN single point with electric field gradients (10 atoms, 13×13×13 k-mesh): 1.7 min on 4 vCPUs (Intel Xeon).", "r²SCAN single point with electric field gradients on a coarser k-mesh as a check (10 atoms, 10×10×10 k-mesh): 98 s on 4 vCPUs (Intel Xeon).", "r²SCAN single point (10 atoms, 8×8×8 k-mesh): 52 s on 4 vCPUs (Intel Xeon).", "Together these used 17 vCPU-minutes."]}}